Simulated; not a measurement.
{"formula": "TaN", "space_group": "P-62m", "property": "dilute substitutional solute", "of": {"solute": "Nb", "on_the_site_of": "Ta"}, "method": {"name": "r²SCAN supercell, relaxed in a fixed cell and corrected for its strain", "program": "dft", "known_error": "In pure non-magnetic metals, plain r²SCAN missed 22 measured heats of solution by 0.13 eV on average and up to 0.5, 32 changes of volume by 0.6 Å³ and up to 3.8, with transition metals' the worst, and 18 bindings with a vacancy by 0.07 eV and up to 0.2, and all three heats at saturation were 0.3 to 0.7 eV too high; no compound was checked."}, "notes": ["One atom of Nb took the place of one of Ta in a supercell of 72 atoms that repeats every 10.2 Å, and the atoms were relaxed in the fixed cell. Each of two unlike sites was calculated.", "No site between the atoms was calculated. Each relaxation kept its starting symmetry, so a lower form with less would have been missed. Zero-point motion and the entropy of vibrations are left out.", "An element's sites are numbered in the order in which the structure lists them.", "The values leave out spin–orbit coupling."], "structure": {"cell": {"a": 5.201, "c": 2.908}, "sites": [["Ta", "1a", 0, 0, 0], ["Ta", "2d", "1/3", "2/3", 0.5], ["N", "3f", 0.3923, 0, 0]], "relaxed_in": "r²SCAN", "starting_structure": "a measured one from the Crystallography Open Database"}, "values": {"replaces": "Ta", "site": ["Ta", "1a", 0, 0, 0], "heat_of_solution_from_its_element_eV": -1.68, "chemical_potential_of_the_replaced_atom_for_that_heat_from_its_element_eV": -1.69, "heat_of_solution_at_saturation_eV": 0.01, "change_of_volume_Å3_per_solute_atom": 0.1}, "ground_state": {"method": "r²SCAN", "program": "dft", "energy_above_hull_meV_per_atom": 0, "magnetic_order": "none"}, "notes_on_the_results": {"notes": ["Its heat of solution on Ta1 is −1.68 eV, counted from bcc Nb (space group Im-3m), so dissolving it gives off heat. That is for the growth of the host that favours the solute most, with a chemical potential, counted from the element at 0 K, of −1.69 eV for Ta, in equilibrium with N₂ gas at 1000 K and 1 bar. It would be −1.66 eV on Ta2. At saturation the heat on Ta1 is 0.01 eV, with chemical potentials, counted from the elements at 0 K, of −0.44 eV for Nb and −0.44 eV for Ta, in equilibrium with solid Ta₂NbN₃ from our own calculations. With little or no cost even then, it may dissolve far beyond the dilute limit, or form a compound that isn't listed. The other elements' sites weren't calculated, and may be cheaper.", "Relaxing moves the nearest atoms: 3 N by 0.01 Å outwards on average. By the cell's stress and the host's bulk modulus, each atom of Nb would hardly change the crystal's volume, by 0.1 Å³. The Nb has next to no moment."]}, "run_times": {"this_property": ["Choice of a supercell: 3 s on 16 vCPUs (Intel Xeon).", "r²SCAN single point, 3 runs (6 atoms, 2,592 k-points): 24 to 29 s each on 4 vCPUs (AMD EPYC), summing to 80 s.", "r²SCAN single point, 4 runs (72 atoms): from 63 s (3×3×3 k-mesh, spin-polarised) to 2.8 min (6×6×6 k-mesh) on 16 vCPUs (AMD EPYC), summing to 7.7 min.", "r²SCAN relaxation in a fixed cell, 4 runs (72 atoms, 3×3×3 k-mesh): from 34 s (3 steps) to 53 s (4 steps) on 16 vCPUs (AMD EPYC), summing to 3.0 min.", "Together these used 3.0 vCPU-hours.", "Its runs, timed or not, include those on the perfect crystal, but not any shared ones behind its elements' energies and its competing phases."]}}